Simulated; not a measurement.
{"fragment": "BH2OC(CF3)(CHC(CF3)(O))", "formula": "BC5H3O2F6", "face": "Ru(0001)", "about": "Part of a network of reactions for the thermal atomic layer deposition of Ru on itself. The slab was cut from the crystal at rev-vdW-DF2's lattice (a = 2.711, c = 4.276 Å), and is 6.4 Å thick, with its lowest 50% of atoms held. In rev-vdW-DF2's tests of this slab with Cl, CO and an adatom, a finer k-mesh than the energies' moved an energy of adsorption by up to 0.01 eV (0.5%), a wider cell (where the site was the same) by 0.01 eV (0.6%), and more held layers by 0.07 eV (3.3%), where the percentages are of those energies' mean size.", "method": "Plane-wave PAW DFT. rev-vdW-DF2 made the structures and vibrations, from starts that learned potentials proposed, and r²SCAN+rVV10, optB88-vdW and RPBE are single points on those structures. optB88-vdW is close kin to rev-vdW-DF2, so their agreement shows little, and RPBE has no dispersion, so it binds large fragments too weakly. A star marks what is adsorbed. Each fragment is alone in its cell on a clean face, where a film that grows is crowded and rough. Energies are electronic, with no zero-point energy unless they say so. The slab is Ru100, with its lowest 50 atoms held, in a cell of 1.59 nm² by 25 Å, with a dipole correction. Its k-mesh is 2×2 shifted for structures and 3×3 shifted for energies, which are extrapolated from a Gaussian smearing of 0.2 eV. Each energy had a search for lower electronic states. rev-vdW-DF2's also tested for a magnet, and the other methods have spin only where it found one. Free molecules and solids were relaxed in rev-vdW-DF2 too, in cells and meshes of their own, and each method has one cutoff for them and the slab. Atoms count as bonded within 1.22 times the sum of their covalent radii plus 0.1 Å, and hollows of different stacking aren't told apart. Wavenumbers are with the slab held still, so by the reduced mass the stretch of a bond to one of its atoms is too low, by up to about half where that atom is much the lighter.", "search": "The learned potential PET-MAD relaxed 112 starts, which were made by docking it at random sites. It then tried 96 changes to the lowest. Another learned potential relaxed 144 more starts. DFT relaxed 4 of the proposed structures.", "known_errors": ["Against 9 binding energies of H, O and small molecules on Ru, Rh and Ir, derived from measurements, the mean absolute error was 0.33 eV (29% of the mean size) in rev-vdW-DF2, 0.49 (43%) in r²SCAN+rVV10, 0.33 (29%) in optB88-vdW and 0.29 (25%) in RPBE. In rev-vdW-DF2, all of them were too strong. RPBE's error is mostly that of NH₃ and two alkanes, which it binds too weakly or not at all. In rev-vdW-DF2, 7 differences between them of over 0.2 eV (0.61 on average) were 25% off, and 100% had the right sign. So rev-vdW-DF2 missed our pass mark (0.2 eV and 25%, with differences under 50% off and 85% right in sign). Trends between faces are barely tested. No measured case had a halogen, a precursor or a large ligand, or was on Mo or a compound.", "A random 75 early fragments were searched again, about three times as hard and from another seed. In rev-vdW-DF2 that found a state over 0.1 eV lower (3% of a mean formation energy) in 6 of them, by at most 0.8 eV. The larger ones among them had had about 50 to 65 starts on PET-MAD, where later ones have 112."], "first_starts_that_became_something_else_on_PET-MAD": {"BHOC(CF3)(CHC(CF3)(O))* + H*": 8, "cyclo[BHC(CF3)(CHC(CF3)(O))O]* + H*": 2, "cyclo[BH2CH(C(CF3)(O))C(CF3)O]*": 1, "cyclo[BH2OC(CF3)CHC(CF3)O]*": 1, "others": 1}, "adsorption_energy_eV": {"reaction": "BH2OC(CF3)(CHC(CF3)(O))(g) → BH2OC(CF3)(CHC(CF3)(O))*", "rev-vdW-DF2": -3.19, "r²SCAN+rVV10": -3.92, "optB88-vdW": -3.05, "RPBE": -0.84, "range": "3.08 eV, 112% of their mean size (0.87 eV without RPBE)", "signs": "agree"}, "formation_energy_eV": {"reaction": "BH3(g) + 2 H2O(g) + 5 CH4(g) + 6 HF(g) → BH2OC(CF3)(CHC(CF3)(O))* + 15 H2(g)", "rev-vdW-DF2": 5.0, "r²SCAN+rVV10": 5.06, "optB88-vdW": 4.93, "RPBE": 9.2, "range": "4.27 eV, 71% of their mean size (0.13 eV without RPBE)", "signs": "agree"}, "desorption": {"about": "Whole, by detailed balance with an ideal gas, assuming that every collision sticks with no barrier, on 15 sites a nm². It may react sooner. The adsorbate's atoms vibrate harmonically on a rigid slab, with imaginary modes and those under 50 cm⁻¹ raised to that, which understates the entropy of what is loosely bound.", "°C": [200, 300, 400], "rev-vdW-DF2_zero_point_change_on_adsorbing_eV": -0.16, "free_energy_of_adsorption_at_10_Pa_eV": {"rev-vdW-DF2": [-1.81, -1.49, -1.18], "r²SCAN+rVV10": [-2.53, -2.22, -1.91], "optB88-vdW": [-1.66, -1.35, -1.04], "RPBE": [0.55, 0.86, 1.17]}, "log10_rate_constant_per_s": {"rev-vdW-DF2": [-15.5, -9.4, -5.2], "r²SCAN+rVV10": [-23.3, -15.8, -10.7], "optB88-vdW": [-14.0, -8.2, -4.1], "RPBE": [9.6, 11.2, 12.4], "range": [32.9, 27.0, 23.1], "range_without_RPBE": [9.3, 7.6, 6.6]}}, "in_rev-vdW-DF2": {"bonded": "B to 3 Ru; H to 1 Ru (×2); O to 1 Ru (×2); C to 1 Ru (×3)", "bonds_to_the_slab_Å": {"B1–Ru(s)": [2.12, 2.23, 2.31], "H2–Ru(s)": [1.74], "H3–Ru(s)": [1.84], "O4–Ru(s)": [2.27], "C5–Ru(s)": [2.19], "C6–Ru(s)": [2.2], "C8–Ru(s)": [2.33], "O9–Ru(s)": [2.02]}, "own_bonds_Å": {"B1–H2": 1.37, "B1–H3": 1.33, "B1–O4": 1.42, "O4–C5": 1.5, "C5–C6": 1.5, "C6–C8": 1.42, "C8–O9": 1.34, "C8–C10": 1.53, "C10–F11": 1.35, "C10–F12": 1.35, "C10–F13": 1.38, "C5–C14": 1.54, "C14–F15": 1.35, "C14–F16": 1.36, "C14–F17": 1.36}, "bader_charge_e": -1.19, "bader_charges_e": {"B1": 1.28, "O4": -1.2, "C5": 0.24, "C6": -0.1, "C8": 0.57, "O9": -1.01, "C10": 1.72, "F11": -0.64, "F12": -0.61, "F13": -0.64, "C14": 1.74, "F15": -0.63, "F16": -0.64, "F17": -0.62}, "work_function_eV": {"clean": 5.29, "with_it": 5.47}, "d_band_centre_of_the_bonded_atoms_when_clean_eV": -1.46, "largest_move_of_a_slab_atom_Å": 0.15, "wavenumbers_cm-1": "38 50 59 72 75 82 124 142 182 193 234 246 297 316 348 369 402 421 432 460 474 500 508 533 548 598 643 659 676 690 748 769 788 860 877 976 1032 1039 1062 1082 1102 1118 1167 1182 1198 1283 1293 1414 1695 1741 3031", "poses_and_their_eV_above_it_on_the_structures_mesh": [["B to 3 Ru; H to 1 Ru (×2); O to 1 Ru (×2); C to 1 Ru (×3)", 0.0], ["B to 3 Ru; H to 1 Ru (×2); C to 1 Ru (×2); C to 2 Ru; O to 2 Ru", 0.05], ["B to 3 Ru; H to 1 Ru (×2); C to 1 Ru (×3); O to 1 Ru", 0.09], ["B to 3 Ru; H to 1 Ru (×3); C to 1 Ru (×2); C to 2 Ru; O to 1 Ru", 0.1]], "structure_Å": "B1 0.00 0.00 1.52; H2 -1.29 -0.44 1.71; H3 0.13 1.27 1.86; O4 0.95 -0.84 2.16; C5 0.78 -2.33 2.08; C6 2.20 -2.79 2.19; H7 2.84 -2.09 2.73; C8 2.63 -4.14 2.18; O9 1.86 -5.21 2.00; C10 3.86 -4.46 3.04; F11 4.77 -3.46 3.10; F12 3.49 -4.75 4.30; F13 4.51 -5.57 2.56; C14 -0.08 -2.74 3.28; F15 -0.31 -4.07 3.30; F16 -1.29 -2.12 3.30; F17 0.53 -2.42 4.45; Ru(s) -1.28 -0.70 -0.01; Ru(s) 1.58 -0.69 -0.01; Ru(s) 0.18 1.68 0.07; Ru(s) 0.17 -2.97 0.07; Ru(s) 2.93 -3.06 0.14; Ru(s) 1.52 -5.38 0.02"}, "run_times": ["a search for a fragment's poses with the learned potential PET-MAD (117 atoms): 1,105 s on 16 vCPUs (AMD EPYC).", "relaxations with a learned potential, and not DFT (117 atoms): 18 s on one shared H100.", "rev-vdW-DF2 relaxation of a slab, 5 runs (100 to 117 atoms): 82 to 343 s each on 16 vCPUs (AMD EPYC, Intel Xeon).", "rev-vdW-DF2 single point on a slab, with a search for lower electronic states, 2 runs (100 atoms): 47 to 779 s each on 16 vCPUs (AMD EPYC).", "r²SCAN+rVV10 single point on a slab, with a search for lower electronic states, 2 runs (100 to 117 atoms): 266 to 863 s each on 16 vCPUs (AMD EPYC, Intel Xeon).", "optB88-vdW single point on a slab, with a search for lower electronic states, 2 runs (100 to 117 atoms): 78 to 108 s each on 16 vCPUs (AMD EPYC).", "RPBE single point on a slab, with a search for lower electronic states, 2 runs (100 to 117 atoms): 54 to 160 s each on 16 vCPUs (AMD EPYC, Intel Xeon).", "a run of the DFT code that needed more memory, 2 runs (117 atoms): 1,087 to 2,956 s each on 16 vCPUs (Intel Xeon).", "rev-vdW-DF2 single point on a slab, with a search for lower electronic states, 2 runs (117 atoms): 476 to 517 s each on 32 vCPUs (Intel Xeon).", "rev-vdW-DF2 force constants of an adsorbate by finite differences in the DFT code, 3 runs (117 atoms): 1,618 to 2,018 s each on 16 vCPUs (Intel Xeon)."]}